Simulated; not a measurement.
{"formula": "BaCd2P2", "space_group": "P-3m1", "property": "lattice thermal conductivity", "of": {"temperature_K": 600}, "method": {"name": "the phonons' Boltzmann equation with three-phonon, four-phonon and isotope scattering, and wave-like tunnelling between branches, on forces from r²SCAN+rVV10", "program": "The DFT code, phono3py 4.13 and FourPhonon 1.3, with our own scripts for the force constants", "known_error": "In our tests near 300 K, some in PBEsol, crystals that were too anharmonic for this method or had imaginary modes came out at 0.3 to 4 times the measured value."}, "notes": ["The crystal is taken as perfectly ordered, and any mixing of its elements on one kind of site, as in a solid solution, would usually lower the conductivity, and greatly if their masses differ widely.", "Wavevectors q are in the reciprocal axes of the conventional cell.", "The remaining notes are on the crystal's structure and ground state.", "The gap in r²SCAN+rVV10 is typically 20 to 30% too narrow, by our tests."], "caution": "Some of these results are doubtful; see the notes after them.", "structure": {"cell": {"a": 4.401, "c": 7.554}, "sites": [["Ba", "1a", 0, 0, 0], ["Cd", "2d", "1/3", "2/3", 0.3696], ["P", "2d", "1/3", "2/3", 0.7335]], "relaxed_in": "r²SCAN+rVV10", "starting_structure": "a calculated one from the Materials Project"}, "values": {"conductivity_W_per_m_K": null}, "ground_state": {"method": "r²SCAN+rVV10", "program": "dft", "energy_above_hull_meV_per_atom": 0, "magnetic_order": "none"}, "notes_on_the_results": {"notes": ["The conductivity isn't settled, since in displacements as large as thermal motion's at 600 K the cubic forces are 30.7% of the harmonic ones, and we trust force constants of the lattice at rest only up to 30%. Its phonons' widths are on average 3.0% of their frequencies. The fitted force constants give no imaginary phonon.", "The solution itself came to 2.46 W/(m K), as a mean over directions. That and the figures below may be far off, and count as no values. In our tests, crystals that were too anharmonic mostly came out at 0.4 to 0.9 times their measured conductivities, but CuI at 4 times. The force constants were fitted to the forces in 114 randomly displaced supercells, with Born charges found by perturbation theory with r²SCAN.", "By direction, the solution came to 2.64 W/(m K) in the plane of a and b, and 2.11 along c.", "The heat capacity is 1.61 MJ/(m³ K). In displacements as large as classical thermal motion's, the cubic forces are 31% of the harmonic ones. The strongest bonds set that figure, which says little of a loosely held atom. Over all the modes, most of which carry little heat, the phonons' widths are on average 3.0% of their frequencies. Four-phonon collisions make 25% of the scattering of those that carry the heat.", "Half of the heat is carried by phonons below 51 cm⁻¹, and nine tenths below 98, in a spectrum that reaches 287 and whose widest gap runs from 134 to 182. Half is carried by free paths of over 23 nm, in modes that hold 1.2% of the heat capacity. Half is carried by phonons that are faster than 2.2 km/s, and half by those that live longer than 9.9 ps. These medians follow whichever modes still carry the heat, so more scattering can raise them.", "By frequency, in steps of 20 cm⁻¹ from zero, the shares of the heat are 13, 24, 23, 22, 9 and 4%, with 5% above 120. By branch, counted from the lowest at each wavevector, the first 6 carry 23, 21, 30, 5, 7 and 2%, and the other 9 together 12%.", "These are the 8 modes with the largest shares of the heat on this mesh of 2,601 wavevectors, each with its number of equivalent wavevectors, its frequency, speed and lifetime, and their joint share: branch 3 at q = (1/17, 0, 0), ×6, 23 cm⁻¹, 4.4 km/s, 39 ps, 4.4%; branch 2 at q = (1/17, 0, 0), ×6, 13 cm⁻¹, 2.6 km/s, 89 ps, 3.4%; branch 3 at q = (0, 1/17, 1/9), ×6, 29 cm⁻¹, 4.1 km/s, 26 ps, 2.2%; branch 2 at q = (1/17, 0, 1/9), ×6, 18 cm⁻¹, 2.4 km/s, 65 ps, 1.9%; branch 3 at q = (0, 0, 1/9), ×2, 20 cm⁻¹, 4.1 km/s, 53 ps, 1.9%; branch 1 at q = (1/17, 0, 0), ×6, 13 cm⁻¹, 2.5 km/s, 51 ps, 1.8%; branch 1 at q = (0, 1/17, 1/9), ×6, 18 cm⁻¹, 2.4 km/s, 58 ps, 1.8%; branch 3 at q = (2/17, 1/17, 0), ×12, 58 cm⁻¹, 3.7 km/s, 15 ps, 1.6%. The modes nearest Γ also stand for the longer waves that the mesh misses, so their shares, and those of the lowest frequencies, depend on the mesh. The four-phonon rates are sampled at random, so the lifetime and share of a mode that is scattered mostly that way can be far off.", "It would be 50% higher without four-phonon scattering, 1% higher with one isotope of each element, and 2% lower by relaxation times, which treat every collision as resisting the flow. The rise without four-phonon scattering is more than those collisions' share suggests, partly since it rests on modes with little other scattering, which are sampled coarsely. Tunnelling between modes gives 4% of it, or 0.10 W/(m K), which is left out of the shares of the heat above. Our own correction for the longest sound waves, which phono3py's mesh samples poorly, gives 9% of the conductivity. In grains of 100 nm, whose walls scatter every phonon, it is 1.82 W/(m K), or 74% as much. That includes 0.10 W/(m K) of tunnelling, which was calculated again with the walls' scattering added to the modes' widths. Of the heat in those grains, tunnelling aside, half is carried below 60 cm⁻¹ and nine tenths below 107, and the lowest three branches carry 66%. With tunnelling, the conductivity within such a grain is 1.96 W/(m K) along a, 1.96 along b and 1.53 along c. Tunnelling isn't calculated again for the mean values without four-phonon scattering and with one isotope of each element, but is held at 0.10 W/(m K).", "By the fitted force constants, the lowest optical mode at Γ is 70 cm⁻¹, moving the atoms mostly perpendicular to c, with 86% of its kinetic energy on Cd and 14% on P; and the lowest mode of the waves that double the cell, at A, is 41 cm⁻¹, moving the atoms mostly perpendicular to c, with 44% of its kinetic energy on Ba, 42% on Cd and 14% on P. A mode can be low because its atoms are heavy, so these shares needn't show which atom is held most loosely.", "A separate calculation of its harmonic spectrum, by frozen waves, found no imaginary mode at its own wavevectors."]}, "run_times": {"this_property": ["Drawing of randomly displaced supercells: 1 s on 4 vCPUs (AMD EPYC).", "r²SCAN+rVV10 single point, 74 runs: from 7 s (30 atoms, 2×2×2 k-mesh) to 21 s (30 atoms, 3×3×3 k-mesh) on 16 vCPUs (AMD EPYC), summing to 12 min.", "r²SCAN+rVV10 single point, 44 runs: from 9 s (20 atoms, 2×2×2 k-mesh) to 22 s (20 atoms, 16 k-points) on 4 vCPUs (AMD EPYC), summing to 11 min.", "r²SCAN DFPT permittivity and Born charges with their ground state (5 atoms, 196 k-points, 1,568-point k-mesh for the density and further k-points of its own for the field's response): 1.8 min on 4 vCPUs (AMD EPYC).", "phono3py and FourPhonon, phonon Boltzmann transport with three-phonon scattering and randomly sampled four-phonon processes, after a fit of force constants to given forces (5 atoms, 2,601 three-phonon q-points): 2.8 min on 16 vCPUs (Intel Xeon).", "Together these used 4.8 vCPU-hours."]}}